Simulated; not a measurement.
{"formula": "K2BaMnV2O8", "space_group": "P-3m1", "property": "lattice thermal conductivity", "of": {"temperature_K": 300}, "method": {"name": "harmonic phonons by finite displacements in r²SCAN+U", "program": "Our DFT code for the forces and phonopy 4.13 for the interpolation, with our own scripts for the force constants and sums", "known_error": "In our tests of r²SCAN, 11 of 136 crystals with a measured structure had an imaginary mode, and in 7 crystals whose lowest mode was at 20i to 73i cm⁻¹, VASP's lay within 9 cm⁻¹ of it."}, "notes": ["The remaining notes are on the crystal's structure and ground state.", "In our tests on oxides of divalent Mn or Ni, the gap in r²SCAN with a U was mostly too narrow, by up to 1.8 eV.", "r²SCAN+U can choose the wrong magnetic order, or give one to a crystal that really has none."], "caution": "Some of these results are doubtful; see the notes after them.", "structure": {"cell": {"a": 5.707, "c": 7.367}, "sites": [["K", "2d", "1/3", "2/3", 0.3442], ["Ba", "1a", 0, 0, 0], ["Mn", "1b", 0, 0, 0.5], ["V", "2d", "1/3", "2/3", 0.7695], ["O", "2d", "1/3", "2/3", 0.9968], ["O", "6i", 0.1697, 0.8303, 0.6877]], "relaxed_in": "r²SCAN+U (U = 1.7 eV on Mn and 1 eV on V)", "starting_structure": "a measured one from the Crystallography Open Database"}, "values": {"conductivity_W_per_m_K": null}, "ground_state": {"method": "r²SCAN+U", "program": "our DFT code", "energy_above_hull_meV_per_atom": 0, "magnetic_order": "ferromagnetic", "kind_of_order_is_decided_in_this_method": false}, "notes_on_the_results": {"notes": ["No conductivity was calculated, since the Boltzmann equation needs every phonon to be real.", "There are imaginary modes at 1 of the 4 wavevectors that were calculated. The lowest calculated mode is 36i cm⁻¹ at A. It has 57% of its kinetic energy on Ba and 42% on O, and moves the atoms mostly perpendicular to c. O moves furthest. So the crystal would distort at 0 K, unless zero-point motion prevents it. Heat can make such a structure stable, which harmonic phonons can't show.", "The remaining notes are on the crystal's structure and ground state.", "The magnetic order is undecided, since the lowest states are too close to rank with confidence.", "The gap depends on the order: in r²SCAN+U and on the same k-points, another state, with opposed spins and no net moment, has a gap that is 0.05 eV wider."]}, "run_times": {"this_property": ["Our DFT code, r²SCAN+U single point (14 atoms, 144 k-points, spin-polarised): 20 s on 4 vCPUs (AMD EPYC).", "Our DFT code, r²SCAN+U single point, 48 runs (spin-polarised): from 18 s (14 atoms, 144 k-points) to 53 s (28 atoms, 72 k-points) on 16 vCPUs (AMD EPYC), summing to 29 min.", "Our DFT code, PBEsol+U single point, 2 runs (14 atoms, spin-polarised): 8 s (48 k-points) and 17 s (240 k-points) on 4 vCPUs (AMD EPYC).", "Our DFT code, PBEsol+U relaxation (14 atoms, 48 k-points, spin-polarised, 6 steps): 15 s on 4 vCPUs (AMD EPYC).", "Our DFT code, PBEsol+U single point with band energies (14 atoms, 240 k-points, bands at 39 k-points, spin-polarised): 10 s on 16 vCPUs (AMD EPYC).", "Our DFT code, PBEsol+U single point with band energies (14 atoms, 240 k-points, bands at 14 k-points, spin-polarised): 20 s on 4 vCPUs (AMD EPYC).", "Our DFT code, PBEsol+U DFPT permittivity and Born charges with their ground state (14 atoms, 48 k-points, further k-points of its own for the field's response, spin-polarised): 20 s on 16 vCPUs (AMD EPYC).", "phonopy, phonon spectrum and thermal properties from given force constants (14 atoms): 5 s on 4 vCPUs (AMD EPYC).", "phonopy, phonon density of states from given force constants (14 atoms): 3 s on 4 vCPUs (AMD EPYC).", "Together these used 8.1 vCPU-hours."]}}